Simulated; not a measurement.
{"formula": "KCeThTe6", "space_group": "Amm2", "property": "magnetic ground state among collinear orders", "method": {"name": "r²SCAN+rVV10", "program": "dft", "known_error": "On compounds of Ce, Yb and the actinides in our tests, it told rightly whether a magnet has a net moment or is an antiferromagnet in 29 of 41, and gave moments to 30 of 43 that have no magnetic order. Its competing phases and elements may have used any of our builds. Put on one zero, their energies agreed within 0.13 meV per atom in nine of ten, but about one magnetic run in fifty ended in another state."}, "notes": ["The moments are spins alone, and a site's is that within a sphere whose radius is about 0.4 of its atom's shortest bond.", "A label such as Te1 counts that element's sites, in the structure's order.", "The values with spin–orbit coupling rest on a further run, with no atom moved and the spins started along c. All the others leave it out. A small change in Ce's spin doesn't show that the coupling matters little.", "r²SCAN leaves the 4f electron of trivalent Ce at the Fermi level, which can make an insulator a metal. A partly filled 4f shell has several states in r²SCAN, and a calculation can end in one that is up to 0.1 eV per atom above the lowest.", "r²SCAN+rVV10 can give a metal moments that are too large, or that the real one lacks, and can choose the wrong order.", "The moment on Ce is the spin alone, without the orbital moment, which opposes the spin and is usually larger."], "caution": "Some of these results are doubtful; see the notes after them.", "values": {"magnetic_order": "antiferromagnetic", "kind_of_order_is_decided_in_this_method": false, "net_moment_μB_per_formula_unit": 0.0, "site_moments_μB": {"Ce": [0.66, -0.66], "Te1": [0.03, -0.03, 0.0]}, "with_spin_orbit": {"sizes_of_spin_moments_μB": {"Ce": 0.61}}, "without_it_on_the_same_k_points": {"sizes_of_spin_moments_μB": {"Ce": 0.64}}, "list_of_orders": [{"order": "the ground state's order (spins opposed in half of the Ce–Ce pairs at 4.41 Å, half at 6.07 Å and 1/4 at 12.08 Å)", "energy_meV_per_magnetic_atom": -12.7}, {"order": "spins opposed in none of the Ce–Ce pairs at 4.41 Å, all at 6.07 Å and all at 12.08 Å (0.5 μB on Ce)", "energy_meV_per_magnetic_atom": -0.6}, {"order": "spins opposed in none of the Ce–Ce pairs at 4.41 Å, all at 6.07 Å and none at 12.08 Å (0.5 μB on Ce)", "energy_meV_per_magnetic_atom": -0.6}, {"order": "spins opposed in none of the Ce–Ce pairs at 4.41 Å, all at 6.07 Å and half at 12.08 Å (0.5 μB on Ce)", "energy_meV_per_magnetic_atom": -0.6}, {"order": "parallel spins (0.5 μB on Ce)", "energy_meV_per_magnetic_atom": 0}]}, "structure": {"cell": {"a": 6.068, "b": 4.426, "c": 23.761}, "sites": [["K", "2a", 0, 0, 0], ["Ce", "2a", 0, 0, 0.1806], ["Th", "2b", 0.5, 0, 0.8218], ["Te", "2a", 0, 0, 0.777], ["Te", "2b", 0.5, 0, 0.227], ["Te", "4c", 0.2456, 0, 0.6034], ["Te", "4c", 0.2587, 0, 0.4005]], "relaxed_in": "r²SCAN+rVV10", "starting_structure": "a calculated one, made by putting other elements into a structure from the Materials Project or the Crystallography Open Database and relaxing it with the learned potential PET-OMat"}, "ground_state": {"method": "r²SCAN+rVV10", "program": "dft", "energy_above_hull_meV_per_atom": 23}, "notes_on_the_results": {"notes": ["By their coarse meshes of k-points, the list's energies can be several meV off.", "The magnetic order is undecided, since the lowest states are too close to rank with confidence. One of them has a net moment of 0.5 μB per formula unit, and the values are for another. Spins are opposed in half of the Ce–Ce pairs at 4.43 Å and in half at 6.07 Å. The spins form (111) layers 3.5 Å apart, two up and two down. The pairs that Te bridges at over 140° are Ce–Te–Ce at 6.07 Å (140°), half opposed.", "This is the lowest state found from ten collinear starts. The list's distances and energies, per Ce, are from rougher runs with fewer k-points, on the structure to which parallel spins first relaxed. With the two compared states relaxed and with the full k-points, this state lies 1.3 meV per Ce below parallel spins. The list leaves out further states, from 0.0 up.", "Parallel spins gain 10.9 meV per Ce by a distortion that changes the crystal's symmetry, to which an opposed order led, and the comparison allows for that. Much of that gain may come from another filling of the f orbitals, and not from the atoms' moves."]}}